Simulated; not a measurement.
{"formula": "MgCuP", "space_group": "Pnma", "property": "point defect", "of": {"defect": "interstitial Mg"}, "method": {"name": "HSE06 supercell at one k-point, with the atoms held where r²SCAN left them after a search in PBEsol, and corrected for its size", "program": "VASP 6.6.1, with our DFT code for the band gap and the permittivities, and pydefect 0.10.1 for the correction", "known_error": "This sort of defect wasn't checked systematically, but donors' levels deeper than 0.1 eV were 0.3 eV from measured ones on average, and anion vacancies' 0.5 eV."}, "notes": ["Charges from +2 to 0 were calculated, in a supercell of 48 atoms whose images lie 9.6 Å apart. There, at one mean-value k-point, away from Γ, VASP relaxed six defect structures with PBEsol, and then, with r²SCAN, the best at each charge that the defect held. A relaxation stops, often at its first step in the second functional, once it is predicted to gain under 4 meV more in the first or 8 meV in the second, and that gain is counted. One that runs out of steps may have up to 50 meV left. The size correction (after Kumagai and Oba) uses a static permittivity of 20 to 23 by axis.", "Only its likeliest places were calculated, so a lower one may have been missed. Only the nearest neighbours are listed, so longer bonds may be left out.", "A shallow level's depth isn't the hybrid's own, since the model takes its mass and permittivity from the study in r²SCAN."], "caution": "Some of these results are doubtful; see the notes after them.", "structure": {"cell": {"a": 6.494, "b": 3.824, "c": 7.089}, "sites": [["Mg", "4c", 0.0311, 0.25, 0.1802], ["Cu", "4c", 0.1253, 0.25, 0.5615], ["P", "4c", 0.2537, 0.25, 0.8785]], "relaxed_in": "r²SCAN", "starting_structure": "a calculated one from the Materials Project"}, "values": {"host_band_gap_eV": 0.49, "stable_charges": [2, 1, 0], "further_charges_may_be_stable": true, "transition_levels": [{"charges": "+2/+1", "above_valence_band_eV": 0.46, "below_conduction_band_eV": 0.04, "kind": "shallow donor"}, {"charges": "+1/0", "above_valence_band_eV": 0.49, "below_conduction_band_eV": 0.0, "kind": "shallow donor"}]}, "ground_state": {"method": "r²SCAN", "program": "our DFT code", "energy_above_hull_meV_per_atom": 0, "magnetic_order": "none"}, "notes_on_the_results": {"notes": ["VASP then ran HSE06 on two of the defect's structures and on the perfect cell, with the atoms held. Those are the states that were stable in r²SCAN or might become so, and the hybrid hasn't tested any other charge. The valence-band top is the perfect cell's highest level, moved by r²SCAN's step from its k-point to the true top, and the gap of 0.5 eV is HSE06's by our DFT code.", "As the Fermi level rises through the gap, the defect's charge goes from +2 to +1, then 0. (+2/+1) is shallow: no deeper state of its electron was found, and a hydrogen-like model with a calculated band mass of 0.34 free-electron masses binds it by roughly 0.039 eV. (+1/0) is shallow: no deeper state of its electron was found, and a hydrogen-like model with a calculated band mass of 0.34 free-electron masses binds it by under 0.01 eV. No negative state was found to be stable in the gap.", "Counting from the valence-band top, the study from r²SCAN's energies, in the same gap, has (+2/+1) shallow, about 0.039 eV from the conduction-band bottom by a hydrogen-like model; (+1/0) shallow, under 0.01 eV from the conduction-band bottom by a hydrogen-like model.", "At a charge of +2, it has 2 Cu at 2.30 to 2.80 Å, 4 P at 2.32 to 2.53 Å and 3 Mg at 2.56 to 2.59 Å, and one Cu atom has moved 0.7 Å away from it.", "In HSE06 some of the charge is in a band at a charge of +1, so that state is left out.", "No run was made at a negative charge, since the search stops where PBEsol shows no level of the defect's own for more electrons, so such a state isn't ruled out.", "These further numbers aren't settled. A state at a charge of +1 isn't counted, since some of the charge is in a band. If it is counted, then by HSE06's own states, at +2 and +1, (+2/+1) lies 0.00 eV below the conduction-band bottom. The energy of so spread an electron depends on the cell. At its one k-point, the perfect crystal's lowest empty level lies 0.55 eV above the conduction-band bottom, and the electron gains up to 0.19 eV by exchange with itself.", "The remaining notes are on the crystal's structure and ground state.", "In r²SCAN, a gap as narrow as this crystal's is often half the real one, or less."]}, "run_times": {"this_property": ["Our DFT code, r²SCAN single point (12 atoms, 54 k-points): 8 s on 4 vCPUs (AMD EPYC).", "Our DFT code, HSE06 single point with band energies (12 atoms, 108 k-points, bands at 3 k-points): 89 s on 16 vCPUs (AMD EPYC).", "Our DFT code, r²SCAN single point with band energies (12 atoms, 108 k-points, bands at 4 k-points): 9 s on 4 vCPUs (AMD EPYC).", "Our DFT code, r²SCAN DFPT Γ-point phonons, permittivity and Born charges with their ground state (12 atoms, 128 k-points, 432-point k-mesh for the density and further k-points of its own for the field's response): 1.9 min on 16 vCPUs (AMD EPYC).", "pydefect, finite-size charge corrections, 7 runs: 2 to 3 s each on 4 vCPUs (AMD EPYC), summing to 19 s.", "Its runs, timed or not, include those on the perfect crystal, and the semilocal search for the defect's structures."]}}